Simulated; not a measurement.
{"title": "SiH₂ leaving (*Si)(*SiH)₂SiH, with its neighbour's H, on Si(110), with one H on each top Si atom", "sort": "elimination of a divalent product", "process": "chemical etching, by neutral molecules or atoms in a vacuum, with no ions, light or solvent", "equation": "(*Si)(*SiH)₂SiH → the surface without it + SiH₂(g)", "notation": "A star marks an atom that is bound to the rest of the solid, a dot a dangling bond, and (g) one molecule or atom in the gas.", "surface": "Si(110), with one H on each top Si atom.", "series": [{"series": "A surface atom takes its neighbour's end group and leaves with two (the atom's end groups: H; the atom's bonds to the solid: 3; the group that moves: H)", "what_changes": "the surface and its site", "here": "Si(110), with one H on each top Si atom; site 1; (*Si)(*SiH)₂SiH"}], "method": {"slab": "The slab was cut from the bulk crystal, with 5 atomic layers and an H-capped back. The lowest layer and its H are held. For this record DFT relaxed all but the 24 held atoms of the slab's 84 (Si₆₀H₂₄), in a periodic cell of 11.53 by 10.87 Å at 90° (1.25 nm²) that is 25 Å high. The cell's sides and the held atoms' places were set beforehand, with our DFT code, another plane-wave PAW code.", "dft": "Plane-wave PAW DFT in VASP 6.6.1, with a cutoff of 500 eV, a 2×2 mesh of k-points shifted from Γ by 0.5 and 0.5 of a step, Gaussian smearing of 0.01 eV and a dipole correction. Each gas is one molecule in a box, at the same cutoff. The PAW datasets are VASP's H_GW and Si, whose projectors are applied in real space on slabs. Structures were converged on r²SCAN+rVV10's own forces, to 0.03 eV/Å unless a doubt says otherwise, by our optimiser, in which a learned potential only chooses the next point. Each energy is then a single point from a fresh start, with its total moment held at a whole number. Where a closed shell on a slab had orbitals that polarise easily, or a narrow gap, a start with opposed moments was tried too, and a triplet if that won, if the gap was narrow or, in r²SCAN+rVV10, if one atom had filled and empty levels close together. A molecule with a small gap was tried at other total moments. Other methods began from r²SCAN+rVV10's moments, and on a slab kept an open shell's total. The lowest state is given, and that search can miss a lower one. The values in HSE06-D3(BJ), rev-vdW-DF2 and RPBE are such single points on r²SCAN+rVV10's structures, and not those methods' own minima or saddles. RPBE has no dispersion term, so can put a state that dispersion binds, as it does a large adsorbed molecule, far too high. Short launches in RPBE start each run, seed its spins, and print the charges of r²SCAN+rVV10's orbitals, which they then hold still. Their energies and forces, of which VASP can warn, aren't used. HSE06's exact exchange is on VASP's coarser grid (PRECFOCK = Fast), which by an estimate puts about 1% of such cases off by 0.02 to 0.05 eV, or over 10% of a small value.", "search": "Paths were searched with the potential PET-MAD (PET-MAD-S 1.6, learned from r²SCAN without spin), with D3(BJ) added. From 6 choices of reacting atoms it relaxed 124 poses with the bonds half made, tried to climb from 11 of them to saddles, and drove the bonds from 10 other starts, and found 10 paths, repeats included. The choices were of these sorts: directly; with the two other neighbours drawn together; with the giver drawn towards the vacancy. 5 of the lowest paths were then tried in DFT. The record gives the lowest, preferring those without side reactions. Each saddle has a negative curvature in DFT, and was followed down on both sides. A lower path, or another reaction altogether, may exist. Beside those counts, a second search from 26 new starts, with another learned potential, offered DFT no further path. The lowest product was also sought by a second search, from new starts.", "zero_point_terms": "They are harmonic, from the vibrations of 16 atoms at and around the reacting bonds, with all the others held. DFT's are from central differences of 0.03 Å, which soften the turning of an X–H, so that a free H₂'s or HF's reads up to about 200i cm⁻¹. "}, "known_errors": ["Against seven measured activation energies of eliminations from silanes, halodisilanes and germanes in the gas, r²SCAN+rVV10 with zero-point terms was off by 0.18 eV on average (8%), and missed our mark on the changes between like reactions (0.28 eV off, or about 100% of their mean size). On those molecules ωB97M-V (7%) and CCSD(T) (5%) met our marks. Taking SiF₂, SiCl₂, GeCl₂ or GeBr₂ out of a whole dimer on a perfect (100) terrace needed about twice the energy that their measured desorption temperatures imply (2.1 eV or 93% more, for an assumed prefactor of 10¹⁴ per second), which missed our mark, so a real face probably loses them by another route. These checks, and any counts of repeated searches, are from calculations in our DFT code, another code. The quickest 26 of 28 steps that were searched afresh in both codes had the same sort of outcome, though in one a search found only a part of the path. Their r²SCAN+rVV10 barriers and other energies differed by a mean 0.018 eV (under 2%), and by at most 0.05 eV but for two reaction energies (0.13 and 0.28 eV), whose searches probably found different products. The other 2 weren't compared.", "In a random 44 steps with a whole barrier, a harder search from another seed moved that by a mean 0.04 eV (3%), and lowered no highest saddle by over 0.05 eV, but in two it found only a barrier 0.3 or 0.5 eV (5 or 48%) higher. Of eight with a partial or stray path, it lowered one by 1.05 eV (75% of those barriers' mean). Of 11 with no barrier, it gave a saddle in one. ", "Energies are electronic ones, extrapolated to no smearing, with no zero-point, thermal or entropy terms and no spin–orbit coupling. They hold for this slab and coverage, and the slab's size wasn't varied for this case."], "doubts": ["This takes an atom from a perfect terrace, and leaves its neighbour stranded beside the vacancy. On a real face that neighbour can move away, and atoms at steps and defects can leave first, which weren't calculated.", "Some of these results are doubtful; see the notes after them."], "reacting_bonds": {"mechanism_searched": "The reacting Si atom takes H from a neighbour to which it's bonded, and parts from all three of its neighbours.", "site_and_mechanism": "with the giver drawn towards the vacancy", "bonds_to_form": ["Si49–H82"], "bonds_to_break": ["Si58–H82", "Si49–Si46", "Si49–Si56", "Si49–Si58"], "pairs_that_the_search_drew_together": ["Si58–Si46", "Si58–Si56"]}, "outcome": "One saddle was found on the path. After that the new bonds are made, but what leaves had to be dragged off, and fell back when it was let go, so the path's end is no minimum. The path's end lies 2.70 eV above the saddle, so the whole step needs more than its barrier. The step's largest rise is from the surface before the step to the products apart.", "values": [{"quantity": "barrier, for a part of the step", "definition": "The energy of the saddle less that of the surface before the step.", "eV": {"r²SCAN+rVV10": 2.91, "HSE06-D3(BJ)": 3.01, "rev-vdW-DF2": 2.87, "RPBE": 2.84}, "agreement": "The slab's 3 methods with dispersion span 0.14 eV, or 5% of r²SCAN+rVV10's value.", "zero_point_term_to_add_eV": {"r²SCAN+rVV10": -0.11}}, {"quantity": "largest rise", "definition": "Each method's own largest rise from one state to a later one, between the reactants and the products, among the states that it calculated. In r²SCAN+rVV10 it's from the surface before the step to the products apart.", "eV": {"r²SCAN+rVV10": 5.84, "HSE06-D3(BJ)": 5.98, "rev-vdW-DF2": 5.21, "RPBE": 4.64}, "agreement": "The slab's 3 methods with dispersion span 0.77 eV, or 13% of r²SCAN+rVV10's value.", "zero_point_term_to_add_eV": {"r²SCAN+rVV10": -0.22}}, {"quantity": "reaction energy", "definition": "The energy of the products apart less that of the surface before the step. It's negative where the step releases energy. The surface after was relaxed from this path's end, and may not be in its lowest form.", "eV": {"r²SCAN+rVV10": 5.84, "HSE06-D3(BJ)": 5.98, "rev-vdW-DF2": 5.21, "RPBE": 4.64}, "agreement": "The slab's 3 methods with dispersion agree on the sign, and span 0.77 eV, or 13% of r²SCAN+rVV10's value. RPBE, without dispersion, has the same sign as r²SCAN+rVV10.", "zero_point_term_to_add_eV": {"r²SCAN+rVV10": -0.22}}], "notes": ["Where two minima follow each other on the path, the saddle between them wasn't located. They can differ in conformation or in bonding.", "A separate search over sites and conformers found no product of this equation alone that lies more than 0.05 eV below this path's.", "No rate is given, since the barrier or the vibrations that were calculated don't support one."], "states": {"about": "All of these are r²SCAN+rVV10's, unless a key names another method. An atom's number is its place in the cell, and a bonded neighbour is any atom within about 1.3 times the sum of the covalent radii, which at a saddle can be a mere contact. Energies count from the surface before the step, with any arriving gas far away. An imaginary wavenumber is from DFT's curvature along a direction that the optimiser's model gave, so its size is roughly a lower limit. Stiff vibrations are the harmonic ones above 1300 cm⁻¹, of the atoms around the reacting bonds alone. An atom's moment is that within its Voronoi cell. A slab's gap and edges are those of the whole thin slab at its k-points, surface states and underside included, so they aren't the material's own. Those points omit Γ, so they can overstate even the slab's gap, and serve only to compare states. Where a molecule has no bound empty level, its LUMO is a state of its box. The dipole is the whole cell's, and is positive where its positive end is on top. Bader's charges are left out where their basins were doubtful, and on a slab with covalent bonds between like atoms, where their signs can mislead. Hirshfeld's are on another scale, and are usually several times smaller. ", "in_order": [{"state": "the surface before the step", "is": "a minimum", "energy_eV": 0.0, "lengths_Å": {"Si49–H82": 3.17, "Si58–H82": 1.49, "Si49–Si46": 2.35, "Si49–Si56": 2.34, "Si49–Si58": 2.34, "Si58–Si46": 3.83, "Si58–Si56": 3.84}, "stiff_vibrations_per_cm": [2144, 2145, 2146, 2147, 2152], "bonded_neighbours_Å": {"Si46": "Si49 2.35, Si28 2.35, Si37 2.35, Si39 2.35", "Si49": "H73 1.49, Si56 2.34, Si58 2.34, Si46 2.35", "Si56": "H80 1.49, Si49 2.34, Si53 2.34, Si38 2.35", "Si58": "H82 1.49, Si51 2.34, Si49 2.34, Si40 2.35", "H82": "Si58 1.49"}, "hirshfeld_charges_e": {"Si46": 0.0, "Si49": 0.07, "Si56": 0.07, "Si58": 0.07, "H82": -0.07}, "gap_eV": {"r²SCAN+rVV10": 2.07, "HSE06-D3(BJ)": 2.51}, "band_edges_from_the_vacuum_eV": {"r²SCAN+rVV10": {"highest_filled": -5.31, "lowest_empty": -3.23}, "HSE06-D3(BJ)": {"highest_filled": -5.54, "lowest_empty": -3.03}}, "dipole_e_Å": 0.0}, {"state": "the path's start", "is": "a minimum", "energy_eV": 0.0, "lengths_Å": {"Si49–H82": 3.17, "Si58–H82": 1.49, "Si49–Si46": 2.35, "Si49–Si56": 2.34, "Si49–Si58": 2.34, "Si58–Si46": 3.83, "Si58–Si56": 3.84}}, {"state": "the saddle", "is": "a saddle", "energy_eV": 2.91, "lengths_Å": {"Si49–H82": 1.59, "Si58–H82": 2.43, "Si49–Si46": 2.57, "Si49–Si56": 2.36, "Si49–Si58": 2.35, "Si58–Si46": 3.75, "Si58–Si56": 3.97}, "angles_deg": {"Si58–H82–Si49": 68, "Si46–Si49–H82": 172, "Si56–Si49–H82": 85, "Si58–Si49–H82": 73}, "imaginary_wavenumber_per_cm": 637, "stiff_vibrations_per_cm": [1538, 2120, 2148, 2151, 2156], "bonded_neighbours_Å": {"Si46": "Si28 2.34, Si37 2.36, Si39 2.36, Si49 2.57", "Si49": "H73 1.50, H82 1.59, Si58 2.35, Si56 2.36, Si46 2.57", "Si56": "H80 1.49, Si53 2.33, Si38 2.35, Si49 2.36", "Si58": "Si51 2.31, Si40 2.33, Si49 2.35", "H82": "Si49 1.59"}, "hirshfeld_charges_e": {"Si46": 0.02, "Si49": 0.06, "Si56": 0.07, "Si58": 0.04, "H82": -0.06}, "moments_muB": {"cell": 2.0, "Si58": 0.72, "H82": 0.3, "Si46": 0.29}, "gap_eV": {"r²SCAN+rVV10": 0.73, "HSE06-D3(BJ)": 1.07}, "dipole_e_Å": -0.05}, {"state": "intermediate 1", "is": "a minimum", "energy_eV": 1.19, "lengths_Å": {"Si49–H82": 1.49, "Si58–H82": 3.25, "Si49–Si46": 3.72, "Si49–Si56": 2.36, "Si49–Si58": 2.33, "Si58–Si46": 2.52, "Si58–Si56": 3.79}}, {"state": "the path's end", "is": "no minimum, but the point to which the atoms were dragged", "energy_eV": 5.62, "lengths_Å": {"Si49–H82": 1.52, "Si58–H82": 5.1, "Si49–Si46": 5.72, "Si49–Si56": 4.16, "Si49–Si58": 4.04, "Si58–Si46": 2.46, "Si58–Si56": 2.68}}, {"state": "the surface after the step", "is": "a minimum", "lengths_Å": {"Si58–Si46": 2.45, "Si58–Si56": 2.67}, "stiff_vibrations_per_cm": [2136, 2138, 2141], "bonded_neighbours_Å": {"Si46": "Si28 2.34, Si39 2.34, Si37 2.43, Si58 2.45", "Si56": "H80 1.50, Si38 2.36, Si53 2.51, Si58 2.67", "Si58": "Si46 2.45, Si40 2.45, Si56 2.67, Si51 2.67"}, "hirshfeld_charges_e": {"Si46": 0.0, "Si56": 0.08, "Si58": 0.03}, "gap_eV": {"r²SCAN+rVV10": 1.24, "HSE06-D3(BJ)": 1.63}, "band_edges_from_the_vacuum_eV": {"r²SCAN+rVV10": {"highest_filled": -5.32, "lowest_empty": -4.08}, "HSE06-D3(BJ)": {"highest_filled": -5.54, "lowest_empty": -3.9}}, "dipole_e_Å": 0.01}, {"state": "the leaving gas", "is": "a molecule of SiH₂", "lengths_Å": {"Si49–H82": 1.52}, "stiff_vibrations_per_cm": [2036, 2038], "bonded_neighbours_Å": {"Si49": "H82 1.52, H73 1.52", "H82": "Si49 1.52"}, "hirshfeld_charges_e": {"Si49": 0.22, "H82": -0.11}, "homo_lumo_gap_eV": {"r²SCAN+rVV10": 2.24, "HSE06-D3(BJ)": 3.01}}]}, "structures": {"about": "Positions in Å of the reacting groups and the atoms that hold them, with the vacuum along +z. The minima and saddles are r²SCAN+rVV10's. The slab is periodic in its plane, so two bonded atoms may be printed a cell apart.", "the path's start": "Si28 5.76 4.08 11.04; Si37 3.84 1.36 12.96; Si38 3.84 6.79 12.96; Si39 7.69 1.36 12.96; Si40 7.69 6.80 12.96; Si46 5.76 2.72 12.96; Si49 5.76 4.09 14.87; Si51 9.61 4.08 14.87; Si53 1.92 4.08 14.87; Si56 3.84 5.43 14.87; Si58 7.69 5.43 14.87; H73 5.76 3.21 16.08; H80 3.84 6.30 16.08; H82 7.69 6.30 16.08", "the saddle": "Si28 5.77 4.08 11.05; Si37 3.86 1.37 12.97; Si38 3.84 6.78 12.96; Si39 7.67 1.38 12.98; Si40 7.69 6.80 12.95; Si46 5.76 2.76 12.98; Si49 5.77 4.17 15.14; Si51 9.65 4.05 14.87; Si53 1.90 4.05 14.86; Si56 3.79 5.42 14.88; Si58 7.76 5.37 14.78; H73 5.76 2.91 15.94; H80 3.67 6.34 16.05; H82 6.00 5.07 16.43", "the surface after the step": "Si28 5.78 4.07 10.95; Si37 3.97 1.51 13.04; Si38 3.86 6.79 12.96; Si39 7.73 1.33 12.90; Si40 7.48 6.63 12.95; Si46 5.97 2.88 12.95; Si51 9.25 4.07 14.88; Si53 2.05 4.15 14.91; Si56 4.20 5.44 14.88; Si58 6.73 4.76 14.34; H80 4.13 6.35 16.07"}, "notes_on_the_results": {"doubts": ["The total spin changes between the path's start and the saddle. The crossing between the spin states wasn't calculated, and may lie higher or slow the step.", "The total spin changes between the saddle and intermediate 1. The crossing between the spin states wasn't calculated, and may lie higher or slow the step.", "The single point of the saddle has a force of 0.26 eV/Å, where the run that made its structure had 0.02."]}, "run_times": ["search for the step's paths with the learned potential PET-MAD and D3(BJ) (84 atoms): 3,213 s on 16 vCPUs (AMD EPYC).", "starts for a second search with the learned potential PET-MAD and D3(BJ) (84 atoms): 272 s on 8 vCPUs (AMD EPYC).", "searches for saddles and their ends with a learned potential, and not DFT (84 atoms): 164 s on one shared H100.", "r²SCAN+rVV10 relaxation in VASP, with the learned potential PET-MAD choosing the steps, 4 runs (81 to 84 atoms): 358 to 1,060 s each on 32 vCPUs (AMD EPYC, Intel Xeon).", "r²SCAN+rVV10 single point in VASP, after a rough start in RPBE, 16 runs (81 to 84 atoms): 243 to 2,648 s each on 32 vCPUs (AMD EPYC, Intel Xeon).", "r²SCAN+rVV10 search for saddles and their ends in VASP, with the learned potential PET-MAD choosing the steps, 2 runs (84 atoms): 36,103 to 87,938 s each on 32 vCPUs (AMD EPYC).", "search for the lowest product with the learned potential PET-MAD and D3(BJ) (84 atoms): 213 s on 16 vCPUs (AMD EPYC).", "first guesses at the step's saddles with the learned potential PET-MAD and D3(BJ) (84 atoms): 171 s on 16 vCPUs (Intel Xeon).", "relaxations with a learned potential, and not DFT (81 atoms): 12 s on one shared H100.", "checks of the proposed structures with the learned potential PET-MAD and D3(BJ) (84 atoms): 22 s on 8 vCPUs (AMD EPYC).", "r²SCAN+rVV10 relaxation of a molecule in VASP, with the learned potential PET-MAD choosing the steps (3 atoms): 130 s on 8 vCPUs (AMD EPYC).", "r²SCAN+rVV10 single point of a molecule in VASP, after a rough start in RPBE (3 atoms): 180 s on 8 vCPUs (AMD EPYC).", "rev-vdW-DF2 single point of a molecule in VASP, after a rough start in RPBE (3 atoms): 81 s on 8 vCPUs (Intel Xeon).", "RPBE single point of a molecule in VASP, after a rough start in RPBE (3 atoms): 47 s on 8 vCPUs (Intel Xeon).", "HSE06-D3(BJ) single point of a molecule in VASP, after a rough start in RPBE (3 atoms): 60 s on 8 vCPUs (Intel Xeon).", "rev-vdW-DF2 single point in VASP, after a rough start in RPBE, 2 runs (81 to 84 atoms): 212 to 355 s each on 16 vCPUs (AMD EPYC, Intel Xeon).", "RPBE single point in VASP, after a rough start in RPBE, 2 runs (81 to 84 atoms): 187 to 288 s each on 16 vCPUs (AMD EPYC, Intel Xeon).", "HSE06-D3(BJ) single point in VASP, after a rough start in RPBE, 3 runs (81 to 84 atoms): 638 to 1,525 s each on 32 vCPUs (AMD EPYC, Intel Xeon).", "rev-vdW-DF2 single point in VASP, after a rough start in RPBE (84 atoms): 181 s on 32 vCPUs (Intel Xeon).", "RPBE single point in VASP, after a rough start in RPBE (84 atoms): 171 s on 32 vCPUs (Intel Xeon).", "r²SCAN+rVV10 force constants by finite differences in VASP, 3 runs (81 to 84 atoms): 5,070 to 8,718 s each on 32 vCPUs (AMD EPYC).", "r²SCAN+rVV10 force constants by finite differences in VASP (3 atoms): 406 s on 8 vCPUs (Intel Xeon)."]}